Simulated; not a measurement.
{"formula": "Ba2SrAl2P4", "space_group": "C2/m", "property": "barrier to an atom's migration", "of": {"atom": "P", "mechanism": "interstitial", "path": "the easiest that leads in all three directions"}, "method": {"name": "r²SCAN+rVV10 in a supercell, on paths from nudged elastic bands in the learned potential PET-OMat", "program": "The DFT code, with UPET 0.3.1 and ASE 3.30 for the paths", "known_error": "For insulators' own interstitials we have compared only four barriers with measurements, and plain r²SCAN was 0.2 to 0.4 eV too low for F in three fluorites, and 0.06 for Ag in AgBr; the highest of those barriers is about 1.0 eV."}, "notes": ["The barrier is the least energy, above the lowest form of one isolated interstitial, at which the hops that were found join into one network in three directions. The energy to make the interstitial, its binding to other defects, and zero-point motion are left out.", "The potential's own figures, the hops' lengths and the size corrections come from structures that the learned potential PET-OMat relaxed and DFT didn't. The potential was trained on PBE.", "Each energy has its own size correction, for the strain between the defect and its periodic copies, which the potential finds in a cell of 324 atoms.", "The limiting hop is that of DFT's path, and needn't be the one that sets the potential's own barrier.", "Within one search, any second potential only recalculates the energies, with no atom moved, and its figures aren't given here.", "The search follows a limited number of forms and hops, and can miss a lower path.", "Fixed settings of the search for hops, unless a run says otherwise: BFGS relaxes the defect's forms to 0.015 eV/Å or for 150 steps, whichever comes first. Each hop is first relaxed halfway along, in up to 5 of the roomiest ways past the atoms in between. Only hops that may bear on a barrier, and a few more, get a band, by one of those ways. Another way gets one only if its middle lies below that band's top, so a lower way can be missed. A band starts with 5 to 9 images between its ends, and has springs of 1 eV/Å² and the improved tangent. FIRE moves it to 0.3 eV/Å or for 25 steps, and then, with its top image climbing and looser limits for the others, to 0.04 eV/Å or for 80 steps. A band that passes a resting place is split there. A top image that hasn't settled is then moved on its own, by BFGS. A hop is given up if its ends relax to other places, if over 0.12 eV/Å is left on its top image, or if an atom jumps over 2.2 Å between images. In a larger cell BFGS relaxes each form and saddle to 0.01 eV/Å or for 110 steps, with a saddle kept from moving along its unstable mode, or along its band if none is found. It counts as lost there if its fastest atom's distance to one of its 4 nearest neighbours changes by over 0.3 Å. Any band still running 120 minutes into the search is stopped, and so is any relaxation at 180 minutes.", "Fixed settings of the denser bands in PET-OMat: up to 12 hops that still have no saddle, and may decide the easiest path or the barrier that was asked for, get such bands from two starts, and keep the lower. Those have 7 to 35 images between their ends, whatever number the run has set, and springs of 5 eV/Å². FIRE moves them whole for up to 250 steps, and only then do their top images climb, by BFGS. They are given up 220 minutes into the search, and in this potential the search's other two limits on time are 180 minutes longer than usual.", "Fixed settings of DFT's correction of a hop: it takes up to 10 quasi-Newton steps, which start from the potential's force constants and move no atom over 0.2 Å. They end once the next is predicted to change the energy by under 0.02 eV, or 0.06 after the last that is allowed, and that change is added. A saddle whose first forces reach 0.15 eV/Å (rms) is also tested by a step off it, if any step is left."], "caution": "Some of these results are doubtful; see the notes after them.", "values": {"barrier_in_all_three_directions_eV": 2.39, "hops_calculated_in_DFT": [{"between": "form B and form C", "atoms_move_by_Å": [3.8, 2.01], "saddle_above_the_lowest_form_eV": 2.39}, {"between": "form B and form C", "atoms_move_by_Å": [3.8, 2.01], "saddle_above_the_lowest_form_eV": 2.41}, {"between": "form B and form C", "atoms_move_by_Å": [3.8, 2.01], "saddle_above_the_lowest_form_eV": 2.42}, {"between": "form A and form C", "atoms_move_by_Å": [3.75, 2.01], "saddle_above_the_lowest_form_eV": 2.42}, {"between": "form A and form C", "atoms_move_by_Å": [3.75, 2.01], "saddle_above_the_lowest_form_eV": 2.43}, {"between": "form B and form C", "atoms_move_by_Å": [3.8, 2.01], "saddle_above_the_lowest_form_eV": 2.43}, {"between": "form A and form A", "atoms_move_by_Å": [3.75, 1.98], "saddle_above_the_lowest_form_eV": 2.43}, {"between": "form A and form B", "atoms_move_by_Å": [3.8, 1.98], "saddle_above_the_lowest_form_eV": 2.44}], "energy_above_the_lowest_form_eV": {"form A": 0.0, "form B": 0.01}, "neighbours_of_the_atom_that_moves_farthest": {"at_the_limiting_saddle": "1 Al at 2.19 Å and 1 Sr at 2.74 Å", "nearest_other_atom_there": "P at 2.32 Å", "nearest_Al_there_had_they_not_moved": "1.49 Å"}, "size_correction_in_the_barrier_eV": -0.1, "by_the_learned_potential_alone": {"barrier_in_all_three_directions_eV": 1.96, "energies_along_the_limiting_hop_without_size_correction_eV": [0.17, 0.33, 0.57, 0.34, 0.18, 0.52, 1.52, 2.1, 1.45, 0.68, 0.47, 0.59, 0.74, 0.59, 0.48], "limiting_hop_bows_by_Å": 1.8}}, "structure": {"cell": {"a": 15.961, "b": 4.06, "c": 7.732, "beta": 111.05}, "sites": [["Ba", "4i", 0.1235, 0, 0.5438], ["Sr", "2a", 0, 0, 0], ["Al", "4i", 0.3275, 0, 0.0269], ["P", "4i", 0.2125, 0, 0.1707], ["P", "4i", 0.4684, 0, 0.2558]], "relaxed_in": "r²SCAN+rVV10", "starting_structure": "a calculated one from the Alexandria database"}, "ground_state": {"method": "r²SCAN+rVV10", "program": "dft", "energy_above_hull_meV_per_atom": 30, "magnetic_order": "none"}, "notes_on_the_results": {"notes": ["The supercell has 54 atoms and repeats every 10.8 Å, with the crystal's lattice held. The supercell is neutral, but its interstitial may pass charge to the crystal's bands, and a real one may be charged. PET-MAD was tried first, but didn't reach the saddle of a hop that might decide the barrier.", "As the potential relaxes it, without DFT, the interstitial can rest in several forms. Form A is at (0.09, 0.50, 0.26), with 1 Al at 2.75 Å, 2 Sr at 2.92 Å, 2 Ba at 3.04 Å and 1 P at 2.16 Å. Form B, which is 0.03 eV higher, is at (0.18, 0.35, 0.25), with 1 Al at 2.31 Å, 1 Sr at 3.01 Å, 2 Ba at 3.11 Å, 1 P at 2.17 Å and 1 more P at 3.09 Å. Form C, which is 0.42 eV higher, is at (0.46, 0.17, 0.49), with 3 Ba at 2.84 to 3.02 Å and 2 P at 2.15 to 2.18 Å (1 atom of Ba has moved 1.1 Å). Form D, which is 0.44 eV higher, is at (0.21, 0.00, 0.36), with 3 Ba at 2.80 to 3.11 Å and 1 P at 2.10 Å.", "The path also needs 4 other kinds of hop, with lower saddles, which this calculation left to the potential.", "In the potential, and before any correction for the cell's size, the limiting hop has a resting place on the way, 1.92 eV below the saddle.", "The supercell's net moment is 1.0 μB with the interstitial at rest, and 0.5 at the saddle. Each was started from one pattern of spins, and other states of the spins or orbitals, which weren't searched, could shift the barrier.", "On the potential's interstitial and saddle, r²SCAN+rVV10 found forces of 0.10 eV/Å (rms). Relaxing them in r²SCAN+rVV10 moved atoms by up to 0.14 Å. That took 1 step for the interstitial and 1 step for the saddle.", "Of 40 candidate hops, the potential has a finished band for 37. The search dropped 3 of the 40 beforehand, for lying over about 5 eV halfway or for sliding to another resting place. With no correction for the cell's size, it has the limiting hop's top at 2.10 eV. The lowest hops that this calculation left to the potential are one from form B to form B, in which 2 atoms move together, by 1.73 and 1.73 Å, with its top at 0.57 eV; one from form A to form B, of 1.48 Å, at 0.58 eV; one from form A to form B, in which 2 atoms move together, by 3.03 and 1.73 Å, at 0.58 eV.", "The easiest path, which crosses the crystal along b, takes 0.55 eV, by a calculation that rests partly on structures which only the potential PET-MAD relaxed.", "The remaining notes are on the crystal's structure and ground state.", "At its size, the gap in r²SCAN+rVV10 is typically 20 to 40% too narrow, by our tests, and can be under half the real one."]}, "run_times": {"this_property": ["The learned potential PET-MAD, relaxations and nudged elastic bands for an interstitial's hops, then single points of the smaller cell in PET-OMat (55 atoms, at least 32 paths, minima and saddles relaxed again with 325 atoms): 4.0 h on 16 vCPUs (AMD EPYC).", "The learned potential PET-OMat, relaxations and nudged elastic bands for an interstitial's hops, then single points of the smaller cell in PET-MAD (55 atoms, at least 37 paths, minima and saddles relaxed again with 325 atoms): 2.5 h on 16 vCPUs (Intel Xeon).", "The learned potential PET-OMat, finite-difference Hessian to precondition DFT's steps, 10 runs (55 atoms): 21 to 24 s each on 4 vCPUs, summing to 3.7 min.", "r²SCAN+rVV10 single point, 21 runs (55 atoms, 4 k-points, spin-polarised): 11 to 67 s each on 16 vCPUs, summing to 14 min.", "Together these used 108 vCPU-hours."]}}